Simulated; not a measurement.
{"molecule": "Ni(PF3)", "what": "How (trifluorophosphine)nickel ionises, takes up an electron and breaks into ions, in the gas", "formula": "F3NiP", "ligands": {"PF3": "trifluorophosphine"}, "about": "Each species is calculated as one molecule in vacuum, in its lowest form found. Molecules are chosen to fill series, and some have never been made.", "series": ["The ions of M(PF3), in the gas", "The ions of NiL (L neutral), in the gas", "The ions of Ni(CO)ₙ(PF3), in the gas", "The ions of Ni(PF3)ₙ, in the gas", "Ions by the loss of PF3 from M(PF3), in the gas", "Ions by the loss of L from NiL (L neutral), in the gas", "Ions by the loss of PF3 from Ni(CO)ₙ(PF3), in the gas", "Ions by the loss of PF3 from Ni(PF3)ₙ, in the gas"], "method": {"program": "PySCF 2.15.1, with density fitting. Our own code converges most of its orbitals, by direct minimisation, moves the atoms, and does some of its sums in a faster order.", "structures": "Relaxed in ωB97X-D3(BJ) and def2-TZVP (def2-SVP on C and H past 12 atoms), with core potentials beyond Kr, and with diffuse s and p functions for an anion. Differences of its forces gave the harmonic vibrations. Hirshfeld's charges and spins rest on spherical, spin-restricted Hartree–Fock atoms in their ground configurations, with fractional fillings.", "search": "A neutral's shapes, conformers and spins were searched with the learned potential OrbMol-v2, and then with DFT. Each ion was relaxed in its likely spins, first in def2-SVP, from the neutral's structure, from forms that the potential proposed and, with up to 8 atoms, from stretched and bent ones. It's the lowest form that any start reached, even if its bonds changed. Other isomers weren't searched for, and may lie lower.", "energies": "Differences of single points on those structures, with all electrons and scalar relativity (X2C), in x2c-TZVPPall with diffuse s, p and d functions (on H, x2c-TZVPall with a diffuse s). Each electronic state is the lowest found in ωB97X-D3(BJ), and the other methods start from it. Open shells are unrestricted, and so is a singlet where that was found to lower it. The main method is ωB97M-V, whose VV10 term is added after convergence, and B2GP-PLYP is a double hybrid. Each species has the spin that is lowest in ωB97M-V, unless all three other functionals put another lower. PBE0, and r²SCAN more so, tend to spread a hole or an extra electron too widely, which makes such ions too stable. An anion counts only if it holds its electron, in ωB97M-V and at its own structure, since the energy of one that doesn't depends on the basis.", "CCSD(T)": "On BHandHLYP's determinant of the same state, in x2c-QZVPPall with diffuse s to f functions (on H, x2c-TZVPPall with diffuse s and p). The empty orbitals are cut to the natural ones with fillings over about 10⁻⁴, and MP2 adds the rest. The valence is correlated, with the outer core of groups 1 to 12 and the filled d shell of groups 13 and 14. It isn't extrapolated to a complete basis.", "shared_terms": "Every method's value includes the same spin–orbit shift, from two-component X2C with Boettger's screening, in a split-valence basis, with 30% exact and 70% non-collinear Slater exchange, whose spin part is scaled where a transition metal's spin would otherwise change. In tests that scaling itself lowered a state by up to 0.14 eV (2% of an ionisation energy), and which states had it isn't recorded. The shift can also miss much of a degenerate level's lowering, which matters most in small radicals of heavy metals. Adiabatic values and thresholds are for 0 K, with the same unscaled zero-point energies. Vertical ones have none. An affinity is positive where the anion lies below the neutral.", "neutrals_whose_search_was_refined_in_PBE0-D3(BJ)_in_dft": ["Ni(PF3)", "PF3"]}, "checks_against_measurements": ["On 24 measured vertical ionisation energies of transition metals' compounds (d⁰ and d¹⁰ halides and oxides, metallocenes and two carbonyls), ωB97M-V is off by a mean of 0.22 eV (2.3%), which passes the limit of 5% that was set beforehand, as do its trends. It had no case like this one, so this counts as unchecked.", "On 23 measured adiabatic ionisation energies of transition metals' compounds (small oxides, carbonyls, Cp compounds and three monofluorides), ωB97M-V is off by a mean of 0.22 eV (2.9%), which passes the limit of 5% that was set beforehand, as do its trends. It had no case like this one, so this counts as unchecked.", "On 36 measured adiabatic electron affinities of transition metals' compounds (mostly oxides and carbonyls, with only two halides), ωB97M-V is off by a mean of 0.20 eV (9.8%), which passes the limit of 12% that was set beforehand, as do its trends. It had no case like this one, so this counts as unchecked.", "On 14 measured vertical detachment energies (two thirds of them of metal halides' closed-shell anions), ωB97M-V is off by a mean of 0.13 eV (2.7%), but that is too few to judge. It gave no value for 1 more. Its mean signed error is -2.0%, and its largest is 0.22 eV. Its differences between related molecules are 17% off, and 5 of the 5 that are clearly not zero have the right sign. The other methods' mean errors are PBE0-D3(BJ) 11.1% on 14, r²SCAN-D4 15.0% on 14, B2GP-PLYP-D3(BJ) 5.4% on 14, CCSD(T) 1.2% on 14.", "On 16 measured thresholds of dissociative ionisation (of halomethanes, three hydrides and three carbonyls), ωB97M-V is off by a mean of 0.25 eV (2.1%), which passes the limit of 3% that was set beforehand, as do its trends. It had no case like this one, so this counts as unchecked.", "Vertical affinities and the other thresholds have no check of their own."], "check_of_the_search": "120 of these molecules, of up to 25 atoms, were drawn at random and calculated again from other starts, with twice the search. Of 63 main-group ones, 59 kept their ionisation energies and adiabatic affinity within 0.05 eV (about 0.5% of an ionisation energy), and in 1 a value changed by over 0.2 eV or only one search found the ion. Of 57 with a transition metal, 54 kept their ionisation energies and adiabatic affinity within 0.05 eV (about 0.5% of an ionisation energy), and in none a value changed by over 0.2 eV or only one search found the ion.", "check_in_a_second_code": "Psi4 1.11 repeated ωB97M-V's single points for 56 small molecules drawn at random, from its own first guess and with no search for the electronic state. Of 99 adiabatic ionisation energies and affinities, 88 agree within 0.02 eV (about 0.2% of an ionisation energy, or 1% of an affinity), and 9 differ by over 0.1 eV. In 8 of those Psi4's total energies are the higher, as they would be if it stopped in a higher state. The median difference is 0.3 meV. ", "doubts": ["Some of these results are doubtful; see the notes after them."], "ionisation": {"vertical_ionisation_energy": {"eV": {"ωB97M-V": 7.67, "PBE0-D3(BJ)": 7.68, "r²SCAN-D4": 8.09, "B2GP-PLYP-D3(BJ)": 8.99, "CCSD(T)": 8.19}, "agreement": "They agree on its sign, and span 1.32 eV (17% of ωB97M-V's).", "of_which_eV": {"spin–orbit": -0.02}}, "adiabatic_ionisation_energy": {"eV": {"ωB97M-V": 7.02, "PBE0-D3(BJ)": 7.06, "r²SCAN-D4": 7.68, "B2GP-PLYP-D3(BJ)": 8.35, "CCSD(T)": 7.63}, "agreement": "They agree on its sign, and span 1.33 eV (19% of ωB97M-V's).", "of_which_eV": {"zero-point": 0.01, "spin–orbit": -0.02}}, "the_ion's_relaxation_from_the_neutral's_structure_in_ωB97M-V_eV": -0.66, "the_orbital_that_is_emptied_in_ωB97M-V": {"percent_on": {"Ni 3d": 77, "Ni 4s": 18}, "rms_radius_Å": 1.1, "without_that_electron_it_is_a": "doublet"}}, "attachment": {"vertical_electron_affinity": {"eV": {"ωB97M-V": 0.51, "PBE0-D3(BJ)": 0.71, "r²SCAN-D4": 0.9, "B2GP-PLYP-D3(BJ)": 0.89, "CCSD(T)": 0.75}, "agreement": "They agree on its sign, and span 0.39 eV (76% of ωB97M-V's).", "of_which_eV": {"spin–orbit": 0.0}}, "adiabatic_electron_affinity": {"eV": {"ωB97M-V": 0.66, "PBE0-D3(BJ)": 0.83, "r²SCAN-D4": 1.05, "B2GP-PLYP-D3(BJ)": 1.06, "CCSD(T)": 0.67}, "agreement": "They agree on its sign, and span 0.40 eV (61% of ωB97M-V's).", "of_which_eV": {"zero-point": 0.02, "spin–orbit": 0.0}}, "anion's_vertical_detachment_energy": {"eV": {"ωB97M-V": 0.76, "PBE0-D3(BJ)": 0.95, "r²SCAN-D4": 1.14, "B2GP-PLYP-D3(BJ)": 1.18, "CCSD(T)": 0.8}, "agreement": "They agree on its sign, and span 0.42 eV (55% of ωB97M-V's).", "of_which_eV": {"spin–orbit": 0.0}}, "the_ion's_relaxation_from_the_neutral's_structure_in_ωB97M-V_eV": -0.12, "the_extra_electron's_orbital_in_the_relaxed_anion_in_ωB97M-V": {"percent_on": {"Ni 4s": 55, "P 3s": 11, "Ni 3d": 5, "beyond the free atoms' filled and partly filled shells": 28}, "rms_radius_Å": 2.3, "without_that_electron_it_is_a": "singlet"}}, "breaking": {"a_threshold_is": "The least energy that an electron has to bring, for two parts at rest in their lowest forms. An ion can appear later than that, since no barrier or rate of breaking is calculated, and attachment happens only at the molecule's resonances, which aren't calculated either. A negative threshold means that the step gives out energy. To break a bond into neutrals or an ion pair, an electron usually has to excite the molecule first, which can take several eV more than the energy given. Only the breaks that are listed were calculated, and another, such as one within a ligand or the loss of H2 or HX, may need less.", "breaks": [{"parts": [{"species": "Ni", "name": "nickel atom", "spins": {"Ni": "triplet", "Ni⁺": "doublet", "Ni⁻": "doublet"}, "in_ωB97M-V_eV": {"adiabatic ionisation energy": 7.5, "adiabatic electron affinity": 1.06}}, {"species": "PF3", "name": "phosphorus trifluoride", "spins": {"PF3": "singlet", "PF3⁺": "doublet", "PF3⁻": "doublet"}, "in_ωB97M-V_eV": {"adiabatic ionisation energy": 11.4, "adiabatic electron affinity": -0.36}}], "thresholds": [{"bond dissociation energy at 0 K": "Ni(PF3) → Ni + PF3", "eV": {"ωB97M-V": 1.14, "PBE0-D3(BJ)": 1.09, "r²SCAN-D4": 1.64, "B2GP-PLYP-D3(BJ)": 2.44, "CCSD(T)": 1.79}, "agreement": "They agree on its sign, and span 1.35 eV (118% of ωB97M-V's).", "of_which_eV": {"zero-point": -0.05, "spin–orbit": -0.02}}, {"dissociative ionisation": "e⁻ + Ni(PF3) → Ni⁺ + PF3 + 2 e⁻", "eV": {"ωB97M-V": 8.64, "PBE0-D3(BJ)": 8.92, "r²SCAN-D4": 9.92, "B2GP-PLYP-D3(BJ)": 10.09, "CCSD(T)": 9.38}, "agreement": "They agree on its sign, and span 1.45 eV (17% of ωB97M-V's).", "of_which_eV": {"zero-point": -0.05, "spin–orbit": -0.04}, "dissociation_energy_of_Ni(PF3)⁺_into_these_in_ωB97M-V_eV": 1.63}, {"dissociative ionisation": "e⁻ + Ni(PF3) → Ni + PF3⁺ + 2 e⁻", "eV": {"ωB97M-V": 12.54, "PBE0-D3(BJ)": 12.28, "r²SCAN-D4": 12.66, "B2GP-PLYP-D3(BJ)": 13.7, "CCSD(T)": 13.13}, "agreement": "They agree on its sign, and span 1.42 eV (11% of ωB97M-V's).", "of_which_eV": {"zero-point": -0.02, "spin–orbit": -0.02}, "dissociation_energy_of_Ni(PF3)⁺_into_these_in_ωB97M-V_eV": 5.52}, {"dissociative attachment": "e⁻ + Ni(PF3) → Ni⁻ + PF3", "eV": {"ωB97M-V": 0.08, "PBE0-D3(BJ)": 0.09, "r²SCAN-D4": 0.66, "B2GP-PLYP-D3(BJ)": 1.45, "CCSD(T)": 0.61}, "agreement": "They agree on its sign, and span 1.37 eV (1712% of ωB97M-V's).", "of_which_eV": {"zero-point": -0.05, "spin–orbit": -0.04}, "dissociation_energy_of_Ni(PF3)⁻_into_these_in_ωB97M-V_eV": 0.74}, {"dissociative attachment": "e⁻ + Ni(PF3) → Ni + PF3⁻", "eV": {"ωB97M-V": 1.5, "PBE0-D3(BJ)": 1.3, "r²SCAN-D4": 1.81, "B2GP-PLYP-D3(BJ)": 2.78, "CCSD(T)": 2.23}, "agreement": "They agree on its sign, and span 1.48 eV (99% of ωB97M-V's).", "of_which_eV": {"zero-point": -0.13, "spin–orbit": -0.02}, "dissociation_energy_of_Ni(PF3)⁻_into_these_in_ωB97M-V_eV": 2.16}, {"ion pair": "e⁻ + Ni(PF3) → Ni⁺ + PF3⁻ + e⁻", "eV": {"ωB97M-V": 9.01, "PBE0-D3(BJ)": 9.13, "r²SCAN-D4": 10.09, "B2GP-PLYP-D3(BJ)": 10.43, "CCSD(T)": 9.82}, "agreement": "They agree on its sign, and span 1.42 eV (16% of ωB97M-V's).", "of_which_eV": {"zero-point": -0.13, "spin–orbit": -0.04}}]}], "notes": ["In ωB97M-V the lowest dissociative ionisation here is e⁻ + Ni(PF3) → Ni⁺ + PF3 + 2 e⁻, at 8.64 eV. It's the lowest in the other methods too.", "In ωB97M-V the lowest dissociative attachment here is e⁻ + Ni(PF3) → Ni⁻ + PF3, at 0.08 eV. It's the lowest in the other methods too."]}, "structures": [{"species": "Ni(PF3)", "spin": "singlet", "in_ωB97X-D3(BJ)": {"parts": [{"part": "Ni", "count": 1, "Hirshfeld_charge_e": 0.04}, {"part": "PF3", "count": 1, "distances_Å": {"Ni–P": 1.955}, "Hirshfeld_charge_e": -0.04}], "zero_point_energy_eV": 0.286, "harmonic_wavenumbers_cm⁻¹": "183 184 344 361 363 552 859 860 899", "atoms_Å": "Ni 0.000 0.000 0.000; F -2.637 1.453 0.592; P -1.935 0.247 -0.139; F -2.917 -0.875 0.368; F -2.610 0.465 -1.545"}}, {"species": "Ni(PF3)⁺", "spin": "doublet", "⟨S²⟩_in_ωB97M-V": 0.75, "starts_relaxed": {"by the learned potential": 14, "by DFT": 3}, "in_ωB97X-D3(BJ)": {"parts": [{"part": "Ni", "count": 1, "Hirshfeld_charge_e": 0.6, "Hirshfeld_spin": 0.98}, {"part": "PF3", "count": 1, "distances_Å": {"Ni–P": 2.23}, "Hirshfeld_charge_e": 0.4, "Hirshfeld_spin": 0.02}], "zero_point_energy_eV": 0.294, "harmonic_wavenumbers_cm⁻¹": "146 149 227 359 360 516 962 1011 1011", "atoms_Å": "Ni 0.000 0.000 0.000; F -2.765 1.482 0.630; P -2.207 0.282 -0.140; F -3.057 -0.880 0.379; F -2.756 0.498 -1.553"}}, {"species": "Ni(PF3)⁻", "spin": "doublet", "⟨S²⟩_in_ωB97M-V": 0.76, "starts_relaxed": {"by the learned potential": 10, "by DFT": 3}, "in_ωB97X-D3(BJ)": {"parts": [{"part": "Ni", "count": 1, "Hirshfeld_charge_e": -0.64, "Hirshfeld_spin": 0.96}, {"part": "PF3", "count": 1, "distances_Å": {"Ni–P": 1.938}, "Hirshfeld_charge_e": -0.36, "Hirshfeld_spin": 0.04}], "zero_point_energy_eV": 0.261, "harmonic_wavenumbers_cm⁻¹": "158 160 347 348 349 544 738 739 829", "atoms_Å": "Ni 0.000 0.000 0.000; F 0.805 1.974 2.286; P -0.299 1.480 1.214; F -1.494 1.496 2.300; F -0.614 2.982 0.709"}}], "notes_on_the_results": {"doubts": ["ωB97M-V is 0.82 eV from CCSD(T) for e⁻ + Ni(PF3) → Ni⁺ + PF3⁻ + e⁻ (and over 0.35 eV for the vertical ionisation energy, the adiabatic ionisation energy and 5 more thresholds), so the main value is unsure.", "CCSD(T) is unsure, since its triples move it by 1.17 eV for e⁻ + Ni(PF3) → Ni⁺ + PF3 + 2 e⁻ (and over 0.6 eV for the vertical ionisation energy, the adiabatic ionisation energy and 5 more thresholds).", "The double hybrid lies 1.04 eV outside the other functionals' range for e⁻ + Ni(PF3) → Ni + PF3⁺ + 2 e⁻ (and over 0.6 eV for the adiabatic ionisation energy, the vertical ionisation energy and 3 more thresholds). Either side may be wrong, as where one determinant describes a species badly.", "In the reference determinant of CCSD(T), Ni(PF3)⁻ is a mixture of spins (⟨S²⟩ is 1.22, against 0.75 for a pure doublet), which makes CCSD(T) less sure.", "In r²SCAN-D4, Ni slid away from the electronic state that it started in.", "In CCSD(T) the vertical affinity is above the adiabatic one, by up to 0.11 eV in electronic energy, which a method's own lowest structures and states couldn't give. These are single points on ωB97X-D3(BJ)'s, so at least one of the two values is poor there."]}, "run_times": ["ωB97X-D3(BJ) relaxations of a neutral species, with its vibrations, and its single points in four functionals and with spin–orbit coupling, and its ions at that structure, its Hartree–Fock orbitals and its dipole in small fields, in PySCF, 3 runs (1 to 5 atoms): 63 to 444 s each on 4 vCPUs (AMD EPYC).", "CCSD(T) in a quadruple-zeta basis, in PySCF, 6 runs (5 atoms): 222 to 2,709 s each on 16 vCPUs (AMD EPYC, Intel Xeon).", "search over the ions' shapes, conformers and spins, with the learned potential OrbMol-v2, 2 runs (4 to 5 atoms): 19 s each on 4 vCPUs (AMD EPYC).", "ωB97X-D3(BJ) relaxations of a cation, with its vibrations, and its single points in four functionals and with spin–orbit coupling, in PySCF, 3 runs (1 to 5 atoms): 45 to 540 s each on 4 vCPUs (AMD EPYC).", "ωB97X-D3(BJ) relaxations of an anion, with its vibrations, and its single points in four functionals and with spin–orbit coupling, in PySCF, 3 runs (1 to 5 atoms): 99 to 631 s each on 4 vCPUs (AMD EPYC).", "CCSD(T) in a quadruple-zeta basis, in PySCF, 3 runs (1 atoms): 16 to 70 s each on 4 vCPUs (AMD EPYC).", "CCSD(T) in a quadruple-zeta basis, in PySCF, 3 runs (4 atoms): 95 to 229 s each on 8 vCPUs (AMD EPYC)."]}